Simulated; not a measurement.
{"formula": "Cd3Se2S", "space_group": "Cc", "property": "point defect", "of": {"defect": "Li on Cd's site", "site": ["Cd", "4a", 0, 0.0779, 0]}, "method": {"name": "DD-RSH-CAM supercell at one k-point, with the atoms held where r²SCAN+rVV10 left them after a search in PBEsol, and corrected for its size", "program": "VASP 6.6.1, with our DFT code for the band gap and the permittivities, and pydefect 0.10.1 for the correction", "known_error": "Four deep acceptors' levels were 0.4 to 1.2 eV deeper than measured."}, "notes": ["This Li has no valence electron left to give once the defect's charge is −1, so at +1 the further holes are on the host's atoms, some of which may have formed a new bond. Only the nearest neighbours are listed, so longer bonds may be left out.", "The remaining notes are on the crystal's structure and ground state.", "The gap in r²SCAN+rVV10 is typically 20 to 30% too narrow, by our tests."], "caution": "Some of these results are doubtful; see the notes after them.", "values": {"host_band_gap_eV": 2.19, "stable_charges": [1, -1], "further_charges_may_be_stable": true, "transition_levels": [{"charges": "+1/-1", "above_valence_band_eV": 0.39, "below_conduction_band_eV": 1.81}]}, "structure": {"cell": {"a": 7.366, "b": 12.766, "c": 7.362, "beta": 109.42}, "sites": [["Cd", "4a", 0, 0.0779, 0], ["Cd", "4a", 0.0025, 0.2439, 0.5121], ["Cd", "4a", 0.0154, 0.4163, 0.0131], ["Se", "4a", 0.3802, 0.084, 0.1332], ["Se", "4a", 0.3814, 0.2524, 0.6327], ["S", "4a", 0.3809, 0.4185, 0.1338]], "relaxed_in": "r²SCAN+rVV10", "starting_structure": "a calculated one from the Alexandria database"}, "ground_state": {"method": "r²SCAN+rVV10", "program": "our DFT code", "energy_above_hull_meV_per_atom": 3, "magnetic_order": "none"}, "notes_on_the_results": {"notes": ["Charges from +1 to −1 were calculated, in a supercell of 48 atoms whose images lie 11.2 Å apart. There, at one mean-value k-point, away from Γ, VASP relaxed ten defect structures with PBEsol, and then, with r²SCAN+rVV10, the best at each charge that the defect held. A relaxation stops, often at its first step in the second functional, once it is predicted to gain under 4 meV more in the first or 8 meV in the second, and that gain is counted. One that runs out of steps may have up to 50 meV left. The size correction (after Kumagai and Oba) uses a static permittivity of 9.6. Of three sites it is on the one that is lowest at a charge of −1, by 0.04 and 0.05 eV in PBEsol. Its other charges were started only there, and on another site its levels may differ.", "VASP then ran DD-RSH-CAM on three of the defect's structures and on the perfect cell, with the atoms held. Those are the states that were stable in r²SCAN or might become so, and the hybrid hasn't tested any other charge. The valence-band top is the perfect cell's highest level, moved by r²SCAN's step from its k-point to the true top, and the gap of 2.2 eV is DD-RSH-CAM's by our DFT code. DD-RSH-CAM's share of exact exchange falls from 100% at short range to 16% at long range, which is the inverse of the crystal's electronic permittivity, and is half way between at 0.4 Å.", "As the Fermi level rises through the gap, the defect's charge goes from +1 to −1. (+1/−1) lies 0.39 eV above the valence-band top and 1.81 eV below the conduction-band bottom. It takes more than one electron at once (negative U), and there the charge 0 lies 0.31 eV higher by a hydrogen-like estimate.", "Counting from the valence-band top, the study from r²SCAN+rVV10's energies, in HSE06's gap of 1.7 eV, has (0/−1) shallow, about 0.079 eV from the valence-band top by a hydrogen-like model.", "At a charge of −1, it has 2 S at 2.44 Å and 2 Se at 2.56 Å, where Cd had 2 S at 2.54 Å and 2 Se at 2.64 Å. At a charge of +1, it has 2 S at 2.42 Å and 2 Se at 2.43 Å, where Cd had 2 S at 2.54 Å and 2 Se at 2.64 Å, and lies 0.4 Å off the site, and 2 S atoms have moved 1.0 to 1.2 Å off their sites.", "In DD-RSH-CAM some of the charge is in a band at a charge of 0, so that state is left out.", "These further numbers aren't settled. A state at a charge of 0 isn't counted, since some of the charge is in a band. If it is counted, then by DD-RSH-CAM's own states, at +1, 0 and −1, (+1/0) lies 0.37 eV above the valence-band top, and (0/−1) lies 0.40 eV above the valence-band top. The energy of so spread a hole depends on the cell. At its one k-point, the perfect crystal's highest filled level lies 0.08 eV below the valence-band top, and the hole gains up to 0.27 eV by exchange with itself.", "A charge of 0 came out stable in r²SCAN, and here its energy is only an estimate, so the level that skips it may be false."]}, "run_times": {"this_property": ["Our DFT code, r²SCAN DFPT permittivity and Born charges with their ground state (12 atoms, 80 k-points, 6×6×6 k-mesh for the density and further k-points of its own for the field's response): 3.9 min on 16 vCPUs (AMD EPYC).", "Our DFT code, RPA@r²SCAN dielectric matrix at one q-point with its ground state (12 atoms, 3 k-points, 1,362 empty bands, 150 eV screening cutoff): 53 s on 16 vCPUs (AMD EPYC).", "Our DFT code, DD-RSH-CAM single point (12 atoms, 60 k-points): 4.5 min on 16 vCPUs (AMD EPYC).", "Our DFT code, DD-RSH-CAM's screened stand-in single point with band energies (12 atoms, 60 k-points, bands at 1 k-point): 5.4 min on 16 vCPUs (AMD EPYC).", "Our DFT code, r²SCAN single point, 2 runs (12 atoms): 14 s (3×3×3 k-mesh) and 37 s (5×5×5 k-mesh) on 4 vCPUs (AMD EPYC).", "Our DFT code, r²SCAN single point with band energies (12 atoms, 3×3×3 k-mesh, bands at 78 k-points): 16 s on 16 vCPUs (AMD EPYC).", "Our DFT code, r²SCAN single point with band energies, 2 runs (12 atoms): 17 s (4×4×4 k-mesh, bands at 4 k-points) and 18 s (3×3×3 k-mesh, bands at 11 k-points) on 4 vCPUs (AMD EPYC).", "Our DFT code, HSE06 single point with band energies (12 atoms, 60 k-points, bands at 1 k-point): 3.4 min on 16 vCPUs (AMD EPYC).", "Our DFT code, r²SCAN DFPT Γ-point phonons, permittivity and Born charges with their ground state (12 atoms, 80 k-points, 6×6×6 k-mesh for the density and further k-points of its own for the field's response): 5.8 min on 16 vCPUs (AMD EPYC).", "pydefect, finite-size charge corrections, 11 runs: 2 to 3 s each on 4 vCPUs, summing to 24 s.", "Its runs, timed or not, include those on the perfect crystal, and the semilocal search for the defect's structures."]}}